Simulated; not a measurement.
{"formula": "UOTe", "space_group": "P4/nmm", "property": "band gap", "method": {"name": "HSE06, without phonons or spin–orbit coupling", "program": "dft", "known_error": "We have no test on such magnets, and in our tests on four magnetic dioxides of actinides HSE06 missed the measured gap by 0.3 eV on average."}, "notes": ["HSE06 with spin–orbit coupling isn't set up here for magnets.", "Spin–orbit coupling, which is left out, splits a partly filled f shell, and may change this gap markedly.", "The remaining notes are on the crystal's structure and ground state.", "A partly filled 5f shell has several states in r²SCAN, and a calculation can end in one that is up to 0.1 eV per atom above the lowest, with another gap and another ranking of the magnetic orders. In our tests, r²SCAN's volumes for metals with moments on uranium ran from 4% too small to 7% too large.", "DFT can miss strong correlation in the 5f bands of uranium, so the real states at the Fermi level may be quite different.", "Without a U, r²SCAN can turn an insulating oxide or halide with moments into a metal.", "r²SCAN can give a metal moments that are too large, or that the real one lacks, and can choose the wrong order."], "caution": "The crystal's structure or ground state is in some doubt; see the notes after the results.", "values": {"band_gap_eV": 0.1, "gap_type": "direct", "valence_top_at": "Γ", "conduction_bottom_at": "Γ", "least_direct_gap_eV": 0.1, "band_gap_with_spin_orbit_eV": null}, "measured": ["Measured: band gap 0 eV (a metal, no gap)."], "structure": {"origin_choice": 2, "cell": {"a": 4.035, "c": 7.634}, "sites": [["U", "2c", 0.25, 0.25, 0.1618], ["O", "2a", 0.75, 0.25, 0], ["Te", "2c", 0.25, 0.25, 0.6388]], "relaxed_in": "r²SCAN", "starting_structure": "a measured one from the Crystallography Open Database"}, "ground_state": {"method": "r²SCAN", "program": "dft", "energy_above_hull_meV_per_atom": 0, "band_gap_eV": 0.0, "band_gap_with_spin_orbit_eV": 0.0, "magnetic_order": "ferromagnetic"}, "notes_on_the_results": {"notes": ["Both edges belong to the majority spin.", "The remaining notes are on the crystal's structure and ground state.", "The ground state's moments on uranium are the spins alone, without the orbital moments that spin–orbit coupling brings. The real moments on uranium, and their order, may be quite different, and in many such metals they vanish.", "Spin–orbit coupling takes the ground state's density of states at the Fermi level from 0.23 to 0.17 per eV per atom."]}, "run_times": {"this_property": ["HSE06 single point with band energies, 6 runs (6 atoms, 128 k-points, spin-polarised): from 1.9 min to 5.6 min (both of those: bands at 5 k-points) on 16 vCPUs (AMD EPYC), summing to 23 min.", "PBEsol+U single point, 2 runs (6 atoms, 18 k-points, spin-polarised): 4 to 8 s each on 4 vCPUs (AMD EPYC).", "PBEsol+U search for the lowest filling of the orbitals (6 atoms, 18 k-points, spin-polarised, light settings): 15 s on 4 vCPUs (AMD EPYC).", "Together these used 6.3 vCPU-hours."]}}